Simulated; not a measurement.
{"formula": "Rb2Mn2(SO4)3", "space_group": "P2_13", "property": "band gap", "method": {"name": "HSE06, without phonons or spin–orbit coupling", "program": "dft"}, "notes": ["Excitations within a partly filled d shell can absorb light far below this gap.", "The remaining notes are on the crystal's structure and ground state.", "r²SCAN+U can choose the wrong magnetic order, or give one to a crystal that really has none."], "caution": "The crystal's structure or ground state is in some doubt; see the notes after the results.", "values": {"band_gap_eV": 6.24, "gap_type": "direct", "valence_top_at": "Γ", "conduction_bottom_at": "Γ", "least_direct_gap_eV": 6.24, "sizes_of_the_largest_moments_within_atomic_spheres_μB": {"Mn": 4.31}}, "structure": {"cell": {"a": 10.23}, "sites": [["Rb", "4a", 0.0497, 0.0497, 0.0497], ["Rb", "4a", 0.816, 0.816, 0.816], ["Mn", "4a", 0.3346, 0.3346, 0.3346], ["Mn", "4a", 0.5945, 0.5945, 0.5945], ["S", "12b", 0.0173, 0.2184, 0.3764], ["O", "12b", 0.0014, 0.0572, 0.7425], ["O", "12b", 0.0003, 0.081, 0.3335], ["O", "12b", 0.0364, 0.8055, 0.2255], ["O", "12b", 0.0988, 0.8439, 0.7467]], "relaxed_in": "r²SCAN+U (U = 1.7 eV on Mn)", "starting_structure": "a measured one from the Crystallography Open Database"}, "ground_state": {"method": "r²SCAN+U", "program": "dft", "energy_above_hull_meV_per_atom": 0, "band_gap_eV": 5.17, "magnetic_order": "antiferromagnetic", "kind_of_order_is_decided_in_this_method": false}, "notes_on_the_results": {"notes": ["The remaining notes are on the crystal's structure and ground state.", "The magnetic order is undecided, since the lowest states are too close to rank with confidence."], "on_the_method": {"known_error": "We have no test on such salts of divalent manganese, and in our tests on ten ionic halides without moments, to which it gave 4 to 6 eV, HSE06 was 1.1 to 2.6 eV narrower than the measured band gap."}}, "run_times": {"this_property": ["HSE06 single point with band energies (76 atoms, 4 k-points, bands at 4 k-points, spin-polarised): 2.9 min on 32 vCPUs (Intel Xeon)."]}}